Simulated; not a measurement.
{"property": "capture of carriers at a defect's level", "host": "4H-SiC", "formula": "SiC", "space_group": "P6_3mc", "defect": "C on a site of Si next to Mg on a site of Si", "symbol": "C_Si–Mg_Si", "level": "(0/-1)", "lies_on": "the hexagonal site of Si and the quasi-cubic site of Si", "series": ["Capture at the levels of C_Si–Mg_Si in 4H-SiC", "Capture at the (0/-1) level of C_Si in 4H-SiC, alone and with a neighbouring defect", "Capture at the (0/-1) level of Mg_Si in 4H-SiC, alone and with a neighbouring defect"], "method": "Every value is calculated by DFT, and not measured, in our plane-wave PAW DFT code. Each is under its method's name: the screened hybrid HSE06; DD-r²SCAN, which is r²SCAN with a share of 1/ε∞ = 0.151 of unscreened exact exchange; the middle-range hybrid HISS; or plain r²SCAN, whose gap is too narrow. The cell has 160 sites, on r²SCAN's lattice, with a shifted 2×2×2 k-mesh and smooth cutoffs centred on 390 eV (HSE06, DD-r²SCAN, HISS and r²SCAN). Each charge's start came from a search of many sites, shapes and spins in r²SCAN and HSE06, on an earlier build. HSE06 relaxed those starts. To find two states that a downhill path joins, one charge's structure is then given the other charge and relaxed. Each method relaxed both states at those spins, and followed each along the line through the minima, with closed shells kept unpolarised. Lower electronic states were searched for at both minima's structures, and not at the other points. The points take a looser SCF tolerance than the default, which moved a test's energy by under 0.2 meV. Where the carrier leaves its orbital on the defect, the difference of the two curves is extended as a straight line. Levels have Kumagai and Oba's correction (Phys. Rev. B 89, 195205), and count from that method's own band edges. The ions beyond the cell are added, as a second vibration that a point charge displaces, to the relaxation energies, Huang–Rhys factors, light, barriers and cross-sections. Cross-sections follow Alkauskas, Yan and Van de Walle (Phys. Rev. B 90, 075202), on each method's anharmonic curves. All take HSE06's electron–phonon coupling with the bands within 26 meV of the edge, uncorrected for the cell's charge, and a point charge's Sommerfeld factor at HSE06's harmonic mean mass. That analysis is by our own code. There is no spin–orbit coupling, dispersion term, vibrational entropy or narrowing of the gap by vibrations.", "lab_check": {"result": "This kind missed most of the marks that were set before it was compared with measurements. Only its levels passed. The figures are HSE06's, mostly for Si, Ge and GaN, and no gate oxide or silicon nitride was checked.", "levels": "Passed in HSE06 and DD-r²SCAN, and missed in the other two. 55 of 57 were found, and missed by 0.13 eV on average (10% of the gap), and by up to 0.67. DD-r²SCAN's missed by 0.13, HISS's by 0.18 and r²SCAN's by 0.28. Differences within a host missed by 0.14 eV, which is 90% of their mean size, though those over 0.2 eV had the right sign in 93% of pairs. The only three in oxides (Ga₂O₃ and ZnO) were all about 0.4 eV too shallow (34 to 71% of their depth). HSE06's gaps of GaN and AlN are 8% too narrow, and the other hybrids' 5 to 16% too wide. Oxides' gaps may be further off.", "relaxation_energies": "Missed. 20 were too large by 0.17 eV on average (53% of the measured mean), as an offset and not a factor, and the other hybrids' were larger still. In GaN about 0.07 eV of that comes from how the measured ones are defined. Changes within a host were good to 28%, and those over 0.1 eV had the right sign in 96% of pairs. Ten phonon energies were 37% too low, largely as they leave out the ions beyond the cell.", "light": "Missed. All 16 energies were too low, by 0.45 eV on average (17%; DD-r²SCAN's missed by 12% and HISS's by 11%) and by up to 1.3 in ZnO, though changes over 0.2 eV within a host all had the right sign. Ten widths in GaN were within 11% on average, but their order was unreliable.", "cross_sections": "Missed badly. 30 of 44 got a value. The 16 that release under three times their relaxation energy were off by a median factor of 10, and by up to 10⁵. The other 14 were off by a median factor of about 6,000, and by up to 10¹⁰ or more, nearly all too low, as were all 7 at attractive centres.", "barriers": "Missed. The cross-sections' own had a value for only 11, which missed by 0.02 eV on average, or as much as their size. Of the 16 classical barriers on the curves, 8 were under 0.1 eV, and the rest were 0.12 to 2.3 eV. So a high barrier or a small cross-section here doesn't show that the real capture is slow."}, "known_error": "A random sample, of 69 levels of 25 defects, was repeated in HSE06 in a cell about twice as large, at one k-point. In gaps over 2 eV the levels moved by 0.3% of the gap on average, the relaxation energies by 1.5% of their mean and the barriers by 5% of theirs. In narrower gaps those were 1.3%, 7% and 27%, the last mostly in a few cases. Cross-sections typically moved under twofold, but at worst by over 10⁵ (in Ge). By the later, fuller set of those repeats, about one in nine distances between the minima, and one in seven Huang–Rhys factors, moved by 10% or more. Searching 26 crossings in all coordinates changed their barriers by about 20% of their mean, and lowered 5 by over 0.1 eV. In a small cell, VASP's HSE06 repeated 172 sums of the two relaxation energies to 0.3% of their mean in the wider gaps, and to 0.5% in the narrower. In one more it ended in another electronic state, and was 55% higher. A barrier that rests on an extended curve is rough. Searching 61 defects again, with three times the random moves, found a lower state at 7 of their 183 stable charges (4%).", "definitions": "Q is the mass-weighted distance along the straight line from the higher charge's minimum (x = 0) to the lower's (x = 1). A charge's relaxation energy is its energy at the other's structure above its own minimum. Its phonon energy is from the cell's curvature along Q about that minimum, and its Huang–Rhys factor counts the phonons in its relaxation. A barrier on the curves is the least classical energy at which the two states meet, with the carrier at its band's edge. Tunnelling or a crossing off the line can make a real activation energy far lower, and a repulsive centre's field adds to it. Marcus's is (released − λ)²/4λ, for the mean relaxation energy λ, where the two are within twofold. A capture is inverted if it releases more than the final charge's relaxation energy. Light's energies are vertical ones, between the level and that band's edge. They're given where they lie in the gap and both charges keep the carrier on the defect, and don't show that it glows. A width is at half height, for a Gaussian. It takes one vibration along the line for all those in the cell, and so is narrower than they would give wherever soft and stiff ones both take part. A cross-section is for direct capture by many phonons alone, into one final structure, and is the coefficient over √(3kT/m), with the density-of-states mass. It leaves out capture through excited or hydrogen-like states, other vibrations, Auger capture and light, so a real one can be far larger. The carrier is taken to be in its band, though many oxides trap holes by themselves. A host's atom between the sites, with an empty site beside it, has sometimes just swung aside by about 1 Å, with its bonds whole. A small v is a vacancy.", "notes_with_values_in_HSE06_unless_they_name_another_method": ["Some of these results are doubtful; see the notes after them."], "band_gap_eV": {"HSE06": 3.14, "DD-r²SCAN": 3.5, "HISS": 3.68, "r²SCAN": 2.61}, "level_above_valence_band_eV": {"HSE06": 0.74, "DD-r²SCAN": 0.89, "HISS": 0.98, "r²SCAN": 0.49}, "distance_between_the_minima_u½Å": {"HSE06": 0.77, "DD-r²SCAN": 0.79, "HISS": 0.88, "r²SCAN": 0.58}, "longest_move_of_an_atom_Å": {"HSE06": 0.07, "DD-r²SCAN": 0.07, "HISS": 0.08, "r²SCAN": 0.05}, "part_of_each_relaxation_energy_from_ions_beyond_the_cell_eV": 0.09, "states": [{"charge": 0, "net_spin_μB": 2, "structure_in_HSE06": "One C lies 0.57 Å from a 4-fold site of Si, with 3 C at 1.42 to 1.56 Å. One Mg lies on a 4-fold site of Si, with 4 C at 2.07 to 2.20 Å. Those two atoms are 3.15 Å apart.", "relaxation_energy_eV": {"HSE06": 0.31, "DD-r²SCAN": 0.34, "HISS": 0.44, "r²SCAN": 0.21}, "phonon_energy_meV": {"HSE06": 59, "DD-r²SCAN": 60, "HISS": 63, "r²SCAN": 57}, "Huang_Rhys_factor": {"HSE06": 4.5, "DD-r²SCAN": 4.9, "HISS": 6.4, "r²SCAN": 2.9}}, {"charge": -1, "net_spin_μB": 1, "structure_in_HSE06": "One C lies 0.57 Å from a 4-fold site of Si, with 3 C at 1.41 to 1.56 Å. One Mg lies on a 4-fold site of Si, with 4 C at 2.07 to 2.26 Å. Those two atoms are 3.19 Å apart.", "relaxation_energy_eV": {"HSE06": 0.39, "DD-r²SCAN": 0.42, "HISS": 0.51, "r²SCAN": 0.26}, "phonon_energy_meV": {"HSE06": 67, "DD-r²SCAN": 68, "HISS": 69, "r²SCAN": 67}, "Huang_Rhys_factor": {"HSE06": 5.3, "DD-r²SCAN": 5.7, "HISS": 6.8, "r²SCAN": 3.3}}], "electron_capture": {"reaction": "C_Si–Mg_Si(0) + e⁻ → C_Si–Mg_Si(-1)", "centre": "neutral", "energy_released_eV": {"HSE06": 2.4, "DD-r²SCAN": 2.61, "HISS": 2.7, "r²SCAN": 2.12}, "barrier_rests_on_an_extended_curve_in": "HSE06, DD-r²SCAN, HISS and r²SCAN", "Marcus's_barrier_eV": {"HSE06": "over 2.5", "DD-r²SCAN": "over 2.5", "HISS": "over 2.5", "r²SCAN": "over 2.5"}, "emitted_light_eV": {"HSE06": 2.01, "DD-r²SCAN": 2.19, "HISS": 2.19, "r²SCAN": 1.85}, "its_width_at_0_K_eV": {"HSE06": 0.42, "DD-r²SCAN": 0.44, "HISS": 0.47, "r²SCAN": 0.36}, "absorbed_light_that_frees_the_carrier_eV": {"HSE06": 2.71, "DD-r²SCAN": 2.95, "HISS": 3.14, "r²SCAN": 2.33}, "doubts_on_the_cross_section": "In HSE06 the capture releases over three times its relaxation energy, where one vibration gives far too little, and other routes usually take over.", "direct_multiphonon_cross_section_at_300_K_cm²": {"HSE06": "under 1e-24", "DD-r²SCAN": "under 1e-24", "HISS": "under 1e-24", "r²SCAN": "under 1e-24"}, "in_HSE06": {"coupling_eV_per_u½Å": 0.0072, "coupling_taken_at": "C_Si–Mg_Si(-1)", "Sommerfeld_factor_at_300_K": 1.0}}, "hole_capture": {"reaction": "C_Si–Mg_Si(-1) + h⁺ → C_Si–Mg_Si(0)", "centre": "attractive", "energy_released_eV": {"HSE06": 0.74, "DD-r²SCAN": 0.89, "HISS": 0.98, "r²SCAN": 0.49}, "barrier_rests_on_an_extended_curve_in": "HSE06, DD-r²SCAN and HISS", "barrier_on_the_curves_eV": {"DD-r²SCAN": "0.2 to 0.4, by where the extension begins"}, "Marcus's_barrier_eV": {"HSE06": 0.11, "DD-r²SCAN": 0.17, "HISS": 0.13, "r²SCAN": 0.07}, "emitted_light_eV": {"HSE06": 0.43, "DD-r²SCAN": 0.56, "HISS": 0.54, "r²SCAN": 0.28}, "its_width_at_0_K_eV": {"HSE06": 0.31, "HISS": 0.4}, "absorbed_light_that_frees_the_carrier_eV": {"HSE06": 1.13, "DD-r²SCAN": 1.32, "HISS": 1.49, "r²SCAN": 0.75}, "doubts_on_the_cross_section": "A value over 2.6e-14 cm² passes what s-wave scattering allows at 300 K, so it only shows that the capture is very fast.", "direct_multiphonon_cross_section_at_300_K_cm²": {"HSE06": 1.8e-14, "HISS": 1.9e-14, "r²SCAN": 4.6e-14}, "its_range_among_the_hybrids_in_decades": 0.0, "in_HSE06": {"coupling_eV_per_u½Å": 0.091, "coupling_taken_at": "C_Si–Mg_Si(0)", "Sommerfeld_factor_at_300_K": 13.0, "coefficient_at_300_K_cm³_per_s": 1.6e-07, "cross_section_cm²": {"150 K": 3.2e-14, "450 K": 1.5e-14}, "its_activation_energy_near_300_K_eV": -0.02}}, "agreement_between_methods": {"the_level_lies": {"in the gap's lower half": "HSE06, DD-r²SCAN, HISS and r²SCAN"}, "the_lower_barrier_on_the_curves_is": {"the hole's": "HSE06, HISS and r²SCAN"}, "the_electron's_capture_is": {"inverted": "HSE06, DD-r²SCAN, HISS and r²SCAN"}, "the_hole's_capture_is": {"inverted": "HSE06, DD-r²SCAN, HISS and r²SCAN"}, "range_of_λ_among_the_hybrids_as_percent_of_its_mean": 31}, "atoms_in_HSE06": {"orbital_that_takes_the_carrier": "By Löwdin's projections at x = 0.5 and one k-point, which can make like atoms differ, it has 47% on C7 (mostly p), 9% on C5 (mostly p), 6% on C10 (mostly p) and 5% on C6 (mostly p), and 6% on the half of the atoms that is furthest from the defect.", "bonds_and_near_distances_that_change_most_Å_from_0_to_-1": ["C7–Mg1 2.186 → 2.074", "C2–Mg1 2.202 → 2.257", "Si1–C7 1.863 → 1.815", "Si2–C7 1.852 → 1.807", "Si3–C7 1.853 → 1.817", "Si2–C8 1.877 → 1.904"], "columns": "atom | place at x = 0, in Å from the defect's middle | move to x = 1, in Å | moments at x = 0 and 1, in μB | Bader charges likewise", "nearest_atoms": ["C1 | 0.97 0.54 -1.12 | 0.00 0.00 0.01 | 0.00 0.00 | -0.01 -0.02", "Mg1 | -0.97 -0.54 1.12 | -0.03 -0.05 0.01 | 0.07 0.01 | 1.63 1.64", "C2 | 0.81 0.45 0.28 | 0.00 0.00 0.00 | 0.06 0.06 | -1.71 -1.68", "C3 | 1.92 -0.47 -1.82 | 0.00 0.00 0.00 | 0.01 0.01 | -1.99 -2.00", "C4 | 0.57 1.87 -1.82 | 0.00 0.00 0.00 | 0.01 0.01 | -1.99 -2.00", "C5 | -2.75 0.35 0.56 | 0.00 0.01 0.00 | 0.05 0.00 | -2.85 -2.90", "C6 | -1.04 -0.64 3.24 | 0.00 0.02 0.02 | 0.04 0.00 | -2.83 -2.88", "C7 | -1.05 -2.65 0.55 | 0.01 0.07 0.01 | 0.43 0.00 | -2.46 -2.90", "Si1 | -1.08 -2.46 -1.31 | 0.01 0.00 0.05 | 0.09 0.05 | 2.87 2.89", "Si2 | 0.51 -3.31 1.28 | -0.05 0.00 -0.04 | 0.04 0.00 | 2.87 2.88", "Si3 | -2.62 -3.31 1.27 | 0.06 0.01 -0.03 | 0.03 0.00 | 2.87 2.87", "C8 | 0.49 -3.30 3.16 | -0.01 0.00 -0.01 | 0.00 0.00 | -2.86 -2.86", "C9 | -4.14 2.96 0.63 | 0.00 0.00 0.00 | 0.02 0.00 | -2.85 -2.87", "C10 | 0.49 -5.07 0.63 | 0.01 -0.01 0.01 | 0.05 0.00 | -2.81 -2.87"]}, "curves_in_HSE06": {"columns": "x | Q in u½Å | the cell's energy in eV above its own minimum, of C_Si–Mg_Si(0) | of C_Si–Mg_Si(-1). Brackets mark a point that the curve leaves out, as one charge's electrons are changing their state there or before it, and a dash one that wasn't obtained.", "points": ["-3.23 | -2.48 | 2.590 | –", "-2.36 | -1.81 | 1.395 | (2.627)", "-1.55 | -1.19 | 0.601 | 1.869", "-0.76 | -0.59 | 0.145 | 0.924", "0.00 | 0.00 | 0.000 | 0.306", "0.25 | 0.19 | 0.015 | 0.174", "0.50 | 0.38 | 0.060 | 0.078", "0.75 | 0.58 | 0.131 | 0.020", "1.00 | 0.77 | 0.222 | 0.000", "1.67 | 1.28 | (0.460) | 0.145", "2.35 | 1.81 | – | 0.610", "3.03 | 2.33 | – | 1.411", "3.73 | 2.86 | – | 2.612"]}, "host_crystal": {"primitive_cell_Å": ["3.0779 0.0000 0.0000", "-1.5390 2.6655 0.0000", "0.0000 0.0000 10.0772"], "supercell_matrix": [[0, 4, 0], [2, -1, -1], [-5, -2, 0]], "nearest_image_Å": 12.3, "means_over_directions_in_r²SCAN": {"optical_permittivity": 6.64, "static_permittivity": 10.0, "mean_longitudinal_optical_phonon_meV": 121}, "masses_of_one_band_and_valley_in_HSE06": {"electron": {"density_of_states": 0.35, "harmonic_mean": 0.34}, "hole": {"density_of_states": 1.6, "harmonic_mean": 0.68}}}, "notes_on_the_results": {"notes_with_values_in_HSE06_unless_they_name_another_method": ["In the search for starts C_Si–Mg_Si(0) had another spin within 0.1 eV, so its spin is undecided.", "This C_Si–Mg_Si(-1) lies 0.03 eV above the lowest that was found at that charge, which lies on the quasi-cubic site of Si and the quasi-cubic site of Si. The level between the two charges' lowest states, which needs a change of site, is at 0.71 eV from the valence band's edge.", "In DD-r²SCAN the range of the hole's barrier includes an extension from a point at which two orbitals seem to mix, which tends to be too high.", "In DD-r²SCAN the carrier changes its orbital on the defect between the minima. The curves keep to one orbital, so barriers beyond that change are less sure."]}, "run_times": ["HSE06 relaxation and search for lower electronic states in our DFT code, 3 runs (160 atoms): 27 to 31 s each on one H100.", "HSE06 in our DFT code: both charges' relaxations, the points of both curves, and the searches for lower electronic states (160 atoms): 186 s on one H100.", "HSE06 relaxation of the perfect supercell, and band edges in the primitive cell, in our DFT code (160 atoms): 12 s on one H200.", "HSE06 electron–phonon couplings with the band edges in our DFT code (160 atoms): 132 s on one H100.", "DD-r²SCAN in our DFT code: both charges' relaxations, the points of both curves, and the searches for lower electronic states (160 atoms): 219 s on one H100.", "DD-r²SCAN relaxation of the perfect supercell, and band edges in the primitive cell, in our DFT code (160 atoms): 15 s on one H100.", "HISS in our DFT code: both charges' relaxations, the points of both curves, and the searches for lower electronic states (160 atoms): 254 s on one H100.", "HISS relaxation of the perfect supercell, and band edges in the primitive cell, in our DFT code (160 atoms): 33 s on one H200.", "r²SCAN in our DFT code: both charges' relaxations, the points of both curves, and the searches for lower electronic states (160 atoms): 1,243 s on 32 vCPUs (AMD EPYC 9755).", "r²SCAN relaxation of the perfect supercell, and band edges in the primitive cell, in our DFT code (160 atoms): 17 s on 32 vCPUs (AMD EPYC)."]}